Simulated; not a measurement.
{"formula": "NiRhPt", "space_group": "I4mm", "property": "electric field gradients and quadrupole couplings", "method": {"name": "r²SCAN", "program": "our DFT code", "known_error": "These runs use our DFT code's usual PAW data, as the ground state did."}, "notes": ["The gradients are for atoms at rest. Vzz is the tensor's principal value of largest size. A coupling is the size of eQVzz/h, for the isotope's tabulated quadrupole moment Q (Stone, IAEA, INDC(NDS)-0833, 2021).", "Spin–orbit coupling is left out, which can move the gradients at and beside Pt. In our tests it moved some heavy elements' by next to nothing, and Bi's in Bi₂Se₃ by over half.", "We haven't compared a gradient at Pt with measurement, so the known error doesn't cover it.", "The gradients are those of the magnetic state, whose order, uneven filling of the orbitals or slight distortion can give a site a gradient or an asymmetry that the structure's symmetry forbids. Where it makes a site's atoms differ, the largest is given. An NQR line leaves out the hyperfine field of that order, which would split it.", "The remaining notes are on the crystal's structure and ground state.", "The magnetic orders were compared without spin–orbit coupling, which is strong on Rh, and can change which is lowest.", "r²SCAN can give a metal moments that are too large, or that the real one lacks, and can choose the wrong order."], "caution": "Some of these results are doubtful; see the notes after them.", "values": {"sites": {"Ni": {"Vzz_1e21_V_per_m2": -1.02, "asymmetry": 0.0, "isotope": "61Ni", "quadrupole_coupling_size_MHz": 3.99, "highest_NQR_line_MHz": 1.99}, "Rh": {"Vzz_1e21_V_per_m2": -0.71, "asymmetry": 0.0}, "Pt": {"Vzz_1e21_V_per_m2": 4.23, "asymmetry": 0.0, "Vzz_axis": "along c"}}}, "structure": {"cell": {"a": 2.691, "c": 11.129}, "sites": [["Ni", "2a", 0, 0, 0], ["Rh", "2a", 0, 0, 0.3458], ["Pt", "2a", 0, 0, 0.6642]], "relaxed_in": "r²SCAN", "starting_structure": "a calculated one from the Alexandria database"}, "ground_state": {"method": "r²SCAN", "program": "our DFT code", "energy_above_hull_meV_per_atom": 38, "magnetic_order": "ferromagnetic"}, "notes_on_the_results": {"notes": ["By Löwdin's projections in our DFT code, Pt's d orbitals hold 8.98 electrons, and dxy + dx²−y² − (dxz + dyz)/2 − dz² is −0.07, with z along the axis of Vzz. These counts move charge from anions to cations, so they compare only between sites with like neighbours, and to about 0.03 electron. A positive imbalance makes Vzz more positive, but uneven p orbitals, which aren't counted, often outweigh it.", "The gradient at Pt is what is left of large parts that cancel.", "The gradient at Ni is less sure than the known error says. In our repeats of gradients over 0.3 × 10²¹ V/m² that passed our other checks, our DFT code's and VASP's sizes differed by over a quarter at 17 of 48 sites of Ni, against 4% of the sites of most other elements.", "At Ni and Rh, a coarser mesh of k-points may change the gradient by up to a quarter, or by 0.04 × 10²¹ V/m² where it is small."]}, "run_times": {"this_property": ["Our DFT code, r²SCAN single point with electric field gradients (3 atoms, 24,696 k-points, spin-polarised): 52 s on 16 vCPUs (Intel Xeon).", "Our DFT code, r²SCAN single point with electric field gradients on a coarser k-mesh as a check (3 atoms, 10,800 k-points, spin-polarised): 3.9 min on 4 vCPUs (Intel Xeon).", "Our DFT code, r²SCAN single point (3 atoms, 5,400 k-points, spin-polarised): 3.7 min on 4 vCPUs (Intel Xeon).", "Together these used 44 vCPU-minutes."]}}